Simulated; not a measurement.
{"formula": "NbMnAs", "space_group": "Pnma", "property": "relaxed structure and formation energy", "method": {"name": "r²SCAN", "program": "dft", "known_error": "On magnetic metals in our tests, it missed measured formation enthalpies by 0.08 eV per atom and volumes by 2% on average. Its competing phases and elements may have used any of our builds. Put on one zero, their energies agreed within 0.13 meV per atom in nine of ten, but about one magnetic run in fifty ended in another state."}, "notes": ["A learned potential took the relaxation's first steps, and DFT finished it. No distortion of lower symmetry was looked for, except any that an order of spins or orbitals brings, so the crystal may be unstable against one.", "The hull is built from a list of measured and predicted phases of these elements, in the same method. Most of those were relaxed by a learned potential and then loosely by DFT, which in a few left the potential's cell as it was.", "In our tests the cohesive energies of 22 transition metals missed by 0.4 eV per atom on average, and a compound carries its elements' errors in proportion.", "The states at the Fermi level are averaged over about 0.1 eV.", "The formation energy is relative to bcc Nb, antiferromagnetic δ-Mn (lower in r²SCAN than its usual form) and black As (not its usual form).", "Our list of phases has no other structure of this formula, so none was compared.", "r²SCAN can give a metal moments that are too large, or that the real one lacks, and can choose the wrong order."], "structure": {"cell": {"a": 6.418, "b": 3.609, "c": 7.787}, "sites": [["Nb", "4c", 0.0362, 0.25, 0.1629], ["Mn", "4c", 0.1409, 0.25, 0.562], ["As", "4c", 0.2648, 0.25, 0.8649]], "relaxed_in": "r²SCAN", "before_relaxation": {"source": "a calculated one from the Alexandria database", "space_group": "Pnma", "cell": {"a": 6.391, "b": 3.703, "c": 7.479}, "sites": [["Nb", "4c", 0.0353, 0.25, 0.172], ["Mn", "4c", 0.1373, 0.25, 0.5556], ["As", "4c", 0.2637, 0.25, 0.8676]]}}, "values": {"formation_energy_eV_per_atom": -0.526, "energy_above_hull_meV_per_atom": 2, "cohesive_energy_eV_per_atom": 4.7, "band_gap_eV": 0.0, "states_at_fermi_level_per_eV_per_atom": 0.45, "unenhanced_sommerfeld_coefficient_mJ_per_K2_per_mol_of_atoms": 1.07, "density_g_per_cm3": 8.2, "volume_Å3_per_atom": 15.03, "magnetic_order": "antiferromagnetic", "kind_of_order_is_decided_in_this_method": true, "net_moment_μB_per_formula_unit": 0.0, "dimensions_of_bonding": 3, "is_polar": false, "nearest_neighbours_Å": {"Mn–As": 2.44, "Nb–As": 2.65}, "neighbours": {"Nb": "5 As (2 at 2.65, 2 at 2.71 and 1 at 2.75 Å), 6 Mn at 2.86 to 3.18 Å and 4 Nb (2 at 3.15 and 2 at 3.48 Å)", "Mn": "4 As (2 at 2.44, 1 at 2.48 and 1 at 2.49 Å), 2 Mn at 2.73 Å and 6 Nb at 2.86 to 3.18 Å [MnAs₄ tetrahedron, angles 95 to 121°]", "As": "4 Mn (2 at 2.44, 1 at 2.48 and 1 at 2.49 Å) and 5 Nb (2 at 2.65, 2 at 2.71 and 1 at 2.75 Å)"}, "lowest_mixture_of_other_formulas": [{"formula": "NbAs", "space_group": "I4_1md", "share_of_atoms": 0.667, "formation_energy_eV_per_atom": -0.792, "structure_is_from": "the Materials Project"}, {"formula": "Mn", "share_of_atoms": 0.333}], "energy_above_that_mixture_meV_per_atom": 2}, "notes_on_the_results": {"notes": ["Through its 5 As, Nb shares edges with 6 Nb and 6 Mn, and corners with 8 Nb (Nb–As–Nb 138°) and 8 Mn. Through its 4 As, Mn shares edges with 6 Nb and 2 Mn, and corners with 8 Nb and 8 Mn (Mn–As–Mn 95 to 132°).", "The relaxed crystal is itself among the listed phases, one built by analogy with a form of NbNiAs."]}, "run_times": {"relaxation_and_ground_state": ["The learned potential PET-OMat, first guess at the structure, which DFT may not use (12 atoms): 10 s on 4 vCPUs (AMD EPYC).", "r²SCAN single point (12 atoms, 60 k-points, spin-polarised): 15 s on 4 vCPUs (AMD EPYC).", "r²SCAN single point, 17 runs (spin-polarised): from 10 s (12 atoms, 240 k-points, light settings) to 41 s (24 atoms, 264 k-points) on 16 vCPUs (AMD EPYC), summing to 5.5 min.", "r²SCAN relaxation, 4 runs (spin-polarised): from 16 s (12 atoms, 200 k-points, 6 steps) to 46 s (24 atoms, 120 k-points, 6 steps) on 16 vCPUs (AMD EPYC), summing to 1.8 min.", "r²SCAN single point with band energies (12 atoms, 528 k-points, bands at 337 k-points, spin-polarised): 39 s on 16 vCPUs (AMD EPYC).", "Together these used 2.2 vCPU-hours."]}}